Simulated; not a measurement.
{"formula": "RbKRhF6", "space_group": "P3m1", "property": "effective masses", "method": {"name": "r²SCAN without spin–orbit coupling or phonons, as the bare bands' conductivity masses, averaged over each edge's carriers at 300 K", "program": "The DFT code and BoltzTraP2 26.3.1"}, "notes": ["A carrier's mass is the harmonic mean over directions.", "The distance to the next band is the least at one k-point, among the states within 0.1 eV of the edge.", "The moments are held in their order, which a real crystal may have lost at 300 K. Another order, even of nearly the same energy, can halve or double a heavy mass.", "Values are capped at 50 mₑ. A heavier mass is only rough, and the interpolation's noise can make it far too light.", "The remaining notes are on the crystal's structure and ground state.", "r²SCAN can choose the wrong magnetic order, or give one to a crystal that really has none."], "caution": "Some of these results are doubtful; see the notes after them.", "values": {"electron_mass_mₑ": 20, "electron_masses_by_direction_mₑ": {"in the ab plane": 13, "along c": "over 50"}, "electron_density_of_states_mass_mₑ": 12, "effective_density_of_conduction_states_at_300_K_per_cm3": 9.9e+20, "distance_to_the_next_conduction_band_of_its_spin_eV": 2.18, "hole_mass_mₑ": 15, "hole_masses_by_direction_mₑ": {"in the ab plane": 10, "along c": "over 50"}, "hole_density_of_states_mass_mₑ": 18, "effective_density_of_valence_states_at_300_K_per_cm3": 1.9e+21, "distance_to_the_next_valence_band_of_its_spin_eV": 0.0}, "structure": {"cell": {"a": 5.824, "c": 4.701}, "sites": [["Rb", "1a", 0, 0, 0], ["K", "1b", "1/3", "2/3", 0.4254], ["Rh", "1c", "2/3", "1/3", 0.7118], ["F", "3d", 0.5071, 0.4929, 0.9359], ["F", "3d", 0.8246, 0.1754, 0.4844]], "relaxed_in": "r²SCAN", "starting_structure": "a calculated one from the Alexandria database"}, "ground_state": {"method": "r²SCAN", "program": "dft", "energy_above_hull_meV_per_atom": 4, "magnetic_order": "antiferromagnetic"}, "notes_on_the_results": {"notes": ["Electrons: 13.4 mₑ in the ab plane and 8100 along c, with a harmonic mean of 20.1. Their density-of-states mass, with all bands and valleys, is 11.6 mₑ. At the edge's own wavevector, the next band of its spin lies 2.53 eV higher. Among the states within 0.1 eV of the edge, that vertical distance falls to about 2.18 eV.", "Holes: 10.1 mₑ in the ab plane and 740 along c, with a harmonic mean of 15.0. Their density-of-states mass, with all bands and valleys, is 17.9 mₑ. At the edge's own wavevector, the next band of its spin lies 0.16 eV lower. Among the states within 0.1 eV of the edge, that vertical distance falls to zero.", "The gap of these bands, 0.46 eV, is well under HSE06's, 2.29, so their edges may be other states than the real ones, or have other shapes.", "The magnetic cell is twice as large as the crystal's primitive cell. That folds the bands, so the next band can be the same one, brought from another wavevector.", "The remaining notes are on the crystal's structure and ground state.", "Without a U, the gap in r²SCAN of a compound with moments on an open d shell can be several times too narrow.", "The ground state leaves out spin–orbit coupling, which is strong on Rh, and can change or remove the moments, and with them the order and any gap."], "on_the_method": {"known_error": "We have no test on magnets or on bands as narrow as its electrons' and holes', whose masses depend strongly on the functional, and whose real carriers often hop as small polarons."}}, "run_times": {"this_property": ["r²SCAN single point with band energies, 4 runs (18 atoms, 192 k-points, spin-polarised): from 16 s (bands at 55 k-points) to 2.5 min (bands at 320 k-points) on 16 vCPUs, summing to 4.7 min.", "BoltzTraP2, band interpolation and Boltzmann transport (18 atoms, 10 bands, 46 irreducible k-points): 6 s on 4 vCPUs (AMD EPYC).", "Together these used 75 vCPU-minutes."]}}